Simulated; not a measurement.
{"formula": "ZnInAlO4", "space_group": "Cmcm", "property": "band gap under pressure", "method": {"name": "r²SCAN, from cells of slightly less and more volume with the shape and atoms relaxed, at 0 K", "program": "dft", "known_error": "In our tests of r²SCAN on nine mostly stiff crystals without moments, the gap's dE/d ln V was on average 1.0 eV from the measured one and its dE/dP 7 meV per GPa, though a soft crystal's error per GPa can be many times that."}, "notes": ["The remaining notes are on the crystal's structure and ground state.", "The gap of an oxide of Zn, Cd, In or tetravalent Sn in r²SCAN is often half the real one."], "structure": {"cell": {"a": 5.771, "b": 8.797, "c": 6.348}, "sites": [["Zn", "4c", 0, 0.3353, 0.25], ["In", "4a", 0, 0, 0], ["Al", "4c", 0, 0.6494, 0.25], ["O", "8f", 0, 0.2409, 0.5213], ["O", "8g", 0.2355, 0.5143, 0.25]], "relaxed_in": "r²SCAN", "starting_structure": "a calculated one from the Alexandria database"}, "values": {"gap_slope_with_pressure_meV_per_GPa": 34.3, "gap_slope_with_log_volume_eV": -5.91, "least_direct_gap_slope_with_log_volume_eV": -6.2, "hydrostatic_bulk_modulus_GPa": 172}, "ground_state": {"method": "r²SCAN", "program": "dft", "energy_above_hull_meV_per_atom": 92, "band_gap_eV": 2.22, "magnetic_order": "none"}, "notes_on_the_results": {"notes": ["With 2% less and more volume (steps of 0.02 in ln V), and the shape and atoms relaxed, the pressure changes by +3.59 and −3.30 GPa, which is a bulk modulus of 172 GPa. Each 1% of volume changes a by 0.47%, b by 0.28% and c by 0.25%.", "The r²SCAN gap changes by +119 meV when squeezed and by −117 meV when stretched, so dE/d ln V is −5.91 eV and dE/dP is 34.3 meV per GPa.", "The least direct gap changes by +125 meV when squeezed and by −123 meV when stretched, so its dE/d ln V is −6.20 eV and its dE/dP is 36.0 meV per GPa."]}, "run_times": {"this_property": ["r²SCAN relaxation in a fixed cell, 6 runs (14 atoms, 240 k-points): from 6 s (1 step) to 12 s (4 steps) on 16 vCPUs (AMD EPYC), summing to 50 s.", "r²SCAN single point with band energies, 3 runs (14 atoms, 60 k-points, bands at 32 k-points): 8 to 9 s each on 4 vCPUs (AMD EPYC), summing to 25 s.", "Together these used 15 vCPU-minutes."]}}